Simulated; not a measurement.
{"formula": "Tm2Mn3Si5", "space_group": "P4/mnc", "property": "surface energy and work function", "of": {"face": "(1 1 0)", "terminations": ["Si, with Mn at 0.95 Å beneath it as cut", "Tm, with Mn at 0.68 Å beneath it as cut"]}, "method": {"name": "r²SCAN on a slab", "program": "our DFT code", "known_error": "In our r²SCAN tests on four faces of Fe and Ni, work functions were 0.25 to 1.0 eV too low, and Fe's mean surface energy matched measurement; other magnets' are untested."}, "notes": ["The slab was started in the crystal's magnetic order, and no other was tried at the face.", "The surface stress is rough: in our test on one face of a metal, it went from 0.8 to 1.9 N/m with the mesh and the thickness.", "The moments are sizes, for each element's outermost atoms, however deep those lie. Each is within a sphere whose radius is about 0.4 of its atom's shortest bond, so a change in that bond at the face changes the value by that alone.", "The cut breaks 19.8 Tm–Si (2.91 to 3.15 Å), 12.4 Mn–Si (2.39 to 2.62 Å), 4.9 Mn–Mn (2.68 to 2.75 Å), 4.9 Si–Si (2.48 to 2.49 Å) and 4.9 Tm–Mn (3.08 to 3.09 Å) bonds per nm², for the two new faces together.", "The slab's two sides differ, so its energy and stress are their means, and any pair of numbers is in the order of the terminations.", "The slab is bare and stoichiometric. A learned potential (PET-OMat) chose its cut and starting positions, from which r²SCAN relaxed it, with its middle held. A reconstruction may have been missed, and no other thickness was tried.", "The remaining notes are on the crystal's structure and ground state.", "Tm is calculated as trivalent, with its 4f electrons held in the core, so their moment and levels are left out. Its PAW file is pslibrary's, regenerated with an added f projector that was set by agreement with VASP.", "r²SCAN can give a metal moments that are too large, or that the real one lacks, and can choose the wrong order."], "caution": "The crystal's structure or ground state is in some doubt; see the notes after the results.", "structure": {"cell": {"a": 10.527, "c": 5.439}, "sites": [["Tm", "8h", 0.074, 0.24, 0], ["Mn", "4d", 0, 0.5, 0.25], ["Mn", "8h", 0.3613, 0.6181, 0], ["Si", "4e", 0, 0, 0.2252], ["Si", "8g", 0.1757, 0.6757, 0.25], ["Si", "8h", 0.1829, 0.4779, 0]], "relaxed_in": "r²SCAN", "starting_structure": "a calculated one from the Materials Project", "slab": {"atoms": 80, "thickness_A": 14.9, "surface_cell": {"a": 5.44, "b": 14.89, "gamma": 90.0}}}, "values": {"mean_surface_energy_J_per_m2": 1.77, "work_function_eV": [4.78, 3.5], "mean_tensile_surface_stress_averaged_over_directions_N_per_m": 1.3, "outer_atoms_move_out_from_slab_middle_A": [{"Si": -0.28}, {"Tm": -0.19}], "moment_within_spheres_of_topmost_atoms_μB": [{"Mn": 2.7}, {"Mn": 3.62}], "their_moment_within_spheres_in_the_crystal_μB": [{"Mn": 2.31}, {"Mn": 2.31}]}, "ground_state": {"method": "r²SCAN", "program": "our DFT code", "energy_above_hull_meV_per_atom": 0, "magnetic_order_without_4f_moments": "ferrimagnetic", "kind_of_order_is_decided_in_this_method": false}, "notes_on_the_results": {"notes": ["Another cut of this face gives 1.8 J/m², as the mean of its two sides.", "The remaining notes are on the crystal's structure and ground state.", "Learned potentials relaxed some other structures of this formula and put them higher, and DFT didn't calculate them, so one may still be lower.", "The magnetic order is undecided, since the lowest states are too close to rank with confidence.", "In its magnetic order, a distortion shifts atoms by up to 0.06 Å, which is averaged out in the structure that is given."]}, "run_times": {"this_property": ["The learned potential PET-OMat, first guess at the structure, which DFT may not use (40 atoms): 13 s on 4 vCPUs (Intel Xeon).", "The learned potential PET-OMat, screening and relaxations of candidate slabs, 4 runs: from 61 s (at most 96 atoms, 1 face) to 3.4 min (at most 160 atoms, 8 faces) on 16 vCPUs (AMD EPYC), summing to 8.4 min.", "Our DFT code, r²SCAN relaxation in a fixed cell, 5 runs (spin-polarised, cell with vacuum): from 5.5 min (40 atoms, 28 k-points, 7 steps) to 16 min (120 atoms, 16 k-points, 5 steps) on 16 vCPUs (Intel Xeon), summing to 52 min.", "Our DFT code, r²SCAN single point, 8 runs (spin-polarised): from 3.5 min (40 atoms, 420 k-points) to 33 min (80 atoms, 40 k-points, cell with vacuum) on 16 vCPUs (Intel Xeon), summing to 98 min.", "Together these used 42 vCPU-hours.", "These runs were for 5 cuts of its faces together."]}}